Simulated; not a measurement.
{"formula": "La2NiO4", "space_group": "P4_2/ncm", "property": "band gap", "method": {"name": "HSE06, without phonons or spin–orbit coupling", "program": "dft", "known_error": "In our tests on 44 magnetic insulators of 3d metals, HSE06 missed the measured gap, mostly an edge of absorption, by 0.7 eV on average, and was usually too wide."}, "notes": ["Excitations within a partly filled d shell can absorb light far below this gap.", "The remaining notes are on the crystal's structure and ground state.", "r²SCAN+U can choose the wrong magnetic order, or give one to a crystal that really has none."], "structure": {"origin_choice": 2, "cell": {"a": 5.549, "c": 12.436}, "sites": [["La", "8i", 0.0103, 0.0103, 0.1366], ["Ni", "4c", 0, 0, 0.5], ["O", "4a", 0.75, 0.25, 0], ["O", "4e", 0.25, 0.25, 0.4802], ["O", "8i", 0.0392, 0.0392, 0.6778]], "relaxed_in": "r²SCAN+U (U = 2.4 eV on Ni)", "starting_structure": "a measured one from the Crystallography Open Database"}, "values": {"band_gap_eV": 3.44, "gap_type": "indirect", "valence_top_at": "X", "conduction_bottom_at": "Γ", "least_direct_gap_eV": 3.88, "least_direct_gap_at": "Γ", "sizes_of_the_largest_moments_within_atomic_spheres_μB": {"Ni": 1.64}}, "measured": ["Measured on La2NiO4 (K2NiF4 type): band gap 4.0 eV (stoichiometric).", "Measured on La2NiO4 (Cmce): optical gap 4.0 eV (for charge-transfer excitations, at an unstated temperature).", "Measured on La2NiO4 (phase not stated): optical gap 4.0 eV (charge-transfer gap, approximate).", "Measured: ordered moment 1.7 μB (for Ni, roughly)."], "ground_state": {"method": "r²SCAN+U", "program": "dft", "energy_above_hull_meV_per_atom": 10, "band_gap_eV": 2.53, "magnetic_order": "antiferromagnetic"}, "run_times": {"this_property": ["HSE06 single point with band energies (28 atoms, 18 k-points, bands at 3 k-points, spin-polarised): 9.3 min on 16 vCPUs (Intel Xeon)."]}}